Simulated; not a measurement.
{"series": "The intrinsic stacking fault on (1 1 1) in zinc-blende Cd(1−x)Zn(x)Te", "what_changes": "the composition", "about": "These values are gathered from the members' own records, and the series may have further members that aren't given here. A pair of members is compared in the methods that have both. The methods disagree on it if two put it in opposite orders, each by more than any stated margin, and it's otherwise too close to tell if one is within that margin. Signs are counted likewise. A percentage is null where the mean size is within the margin. Agreement between methods doesn't show that they're right.", "quantities": [{"quantity": "the fault's energy, in mJ/m²", "methods_and_checks": ["r²SCAN relaxed a member in our DFT code, with plane waves and PAW, and any other functional is a single point on that structure, scaled to its own volume but for HSE06 and TASK. The changes from the pure host missed their check against six measured alloys, of Cu, Ag, Ni and Ge. All fell, as measured, but five fell too far, and the median error was 91% (19 mJ/m²). In Cu that can take the energy below zero, where the measured ones stay positive. The one semiconductor was GeSi, whose measured change is within its own error. Real alloys needn't be random."], "members": [{"member": "x = 0", "r2SCAN": 9.0, "HSE06": 9.0, "PBEsol": 11.3, "r2SCAN in VASP": 9.3}, {"member": "x = 0.083", "note": "Its 3 quasirandom cells span 0.1 mJ/m².", "r2SCAN": 10.0, "HSE06": 9.8, "PBEsol": 12.2}, {"member": "x = 0.25", "note": "Its 3 quasirandom cells span 0.6 mJ/m².", "r2SCAN": 11.5, "HSE06": 10.9, "PBEsol": 13.2}, {"member": "x = 0.5", "note": "Its 3 quasirandom cells span 1.4 mJ/m².", "r2SCAN": 13.5, "HSE06": 12.0, "PBEsol": 14.2}, {"member": "x = 0.75", "note": "Its 3 quasirandom cells span 0.5 mJ/m².", "r2SCAN": 17.7, "HSE06": 15.0, "PBEsol": 17.2}], "agreement": {"margin": 3.0, "all methods": {"on_each_member's_sign": {"agree": 5, "disagree": 0}, "on_each_pair's_order": {"agree": 3, "disagree": 0, "too_close_to_tell": 7}}, "HSE06 against r2SCAN": {"on_each_member's_sign": {"agree": 5, "disagree": 0}, "on_each_pair's_order": {"agree": 3, "disagree": 0, "too_close_to_tell": 7}, "mean_difference": -1.0, "mean_absolute_difference_as_percent_of_the_mean_size": 8.1, "mean_absolute_difference_in_changes_between_members_as_percent_of_their_mean_size": 32.1}, "PBEsol against r2SCAN": {"on_each_member's_sign": {"agree": 5, "disagree": 0}, "on_each_pair's_order": {"agree": 3, "disagree": 0, "too_close_to_tell": 7}, "mean_difference": 1.28, "mean_absolute_difference_as_percent_of_the_mean_size": 12.0, "mean_absolute_difference_in_changes_between_members_as_percent_of_their_mean_size": 34.0}}}]}